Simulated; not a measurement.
{"formula": "LaVO4", "space_group": "P2_1/c", "property": "the optical frequencies, with the atoms that move in each", "method": {"name": "lattice dynamics at Γ, starting from the crystal as relaxed in rVV10", "program": "VASP 6.6.1", "run_in": "rVV10", "as_run": ["VASP calculated the vibrations at Γ from displacements in rVV10, for the relaxed crystal."], "in_general": "The harmonic frequencies at the zone centre of the primitive cell are calculated in the ground state's own method and magnetic order, for a metal or an insulator. They leave out the longitudinal shift, anharmonicity and the rest of the zone, so they can't show that a crystal is stable. Against 15 or more crystals' measurements, r²SCAN's and HSE06's highest frequency was typically 2 or 3% off, more if soft. Our DFT code gives the force constants, or VASP the forces on displaced atoms, from which our own scripts take them. The scripts impose the crystal's symmetry and the acoustic sum rule, and find the modes."}, "notes": ["VASP calculated the vibrations at Γ from displacements in rVV10, for the relaxed crystal."], "values": {"lowest_optical_vibration_at_Γ_in_cm⁻¹": 64, "highest_vibration_at_Γ_without_the_longitudinal_shift_in_cm⁻¹": 858}, "structure": {"cell": {"a": 6.789, "b": 7.34, "c": 8.464, "beta": 125.92}, "sites": [["La", "4e", 0.1737, 0.156, 0.2761], ["V", "4e", 0.3155, 0.6645, 0.1999], ["O", "4e", 0.113, 0.6547, 0.6137], ["O", "4e", 0.1819, 0.0025, 0.7552], ["O", "4e", 0.3432, 0.6047, 0.0178], ["O", "4e", 0.3875, 0.22, 0.1157]], "relaxed_in": "rVV10", "starting_structure": "a measured one from the Crystallography Open Database"}, "notes_on_the_results": {"notes": ["Optical vibrations at Γ in cm⁻¹, each with the element that has the largest share of its kinetic energy: 64 (71% La), 71 (75% La), 78 (75% La), 89 (72% La), 89 (60% La), 99 (53% O), 102 (75% La), 103 (82% La), 116 (77% La), 120 (66% O), 124 (71% La), 130 (62% O), 133 (68% O), 145 (56% O), 151 (92% O), 152 (52% O), 154 (69% O), 156 (46% O), 164 (39% O), 166 (45% O), 170 (40% V), 186 (49% O), 188 (77% O), 192 (80% O), 203 (52% O), 216 (84% O), 223 (76% O), 223 (72% O), 225 (81% O), 235 (70% O), 246 (79% O), 247 (97% O), 249 (92% O), 281 (88% O), 285 (92% O), 293 (80% O), 298 (94% O), 318 (84% O), 320 (94% O), 337 (96% O), 346 (88% O), 356 (94% O), 358 (95% O), 372 (95% O), 378 (89% O), 380 (87% O), 387 (89% O), 407 (79% O), 414 (94% O), 417 (71% O), 423 (77% O), 424 (94% O), 462 (81% O), 745 (66% O), 750 (67% O), 752 (65% O), 766 (67% O), 772 (69% O), 772 (65% O), 789 (71% O), 799 (72% O), 810 (70% O), 812 (79% O), 817 (69% O), 828 (97% O), 829 (87% O), 841 (98% O), 846 (83% O), 858 (78% O). In a polar crystal these are the transverse frequencies.", "Each element's frequency in cm⁻¹, if one of its atoms moved in every primitive cell, all in step, with the other atoms held, as a root mean square over sites and directions: La 127, V 493 and O 473. The root mean square of all the frequencies at Γ, with the three acoustic ones as zero, is 438 cm⁻¹."]}, "run_times": {"this_calculation": ["VASP, rVV10 forces in one displaced cell for Γ phonons, 36 runs (24 atoms, 30 k-points): 7.3 to 25 min each on 16 vCPUs, summing to 6.7 h."]}}